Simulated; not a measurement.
{"formula": "YGaSn2", "space_group": "I4/mmm", "property": "orbital make-up of the electronic states", "method": {"name": "r²SCAN, with Löwdin's projections of the states", "program": "our DFT code", "known_error": "In our tests on 61 crystals, our DFT code and VASP agreed within 0.05 eV on a centre and 1 point on a share nine times in ten, but another choice of orbitals often changes a share by 10 to 60% of itself, and typically moves a centre by 0.1 eV, or by 0.3 for an early metal's d and 0.7 for a metal's p."}, "notes": ["Our DFT code projects the states on free atoms' orbitals, made orthogonal by Löwdin's method, and our own script averages over energy, so counts and shares are approximate.", "A shell's centre is the mean energy of the middle 80% of its filled states, over all its element's atoms, and its marks are the means around their 10% and 90% points. Its count includes its share of the bonds, so a formally empty shell has one too.", "Energies are from the Fermi level, and states are counted down to −17 eV. A shell may have gaps between its marks, so its centre is a mean and needn't be a level. Weight in a distant band can pull a mark far out, and the centre too.", "Densities of states are of both spins, and are converged to about 5%, except beside narrow peaks and in dips. Those at the Fermi level are averaged over about 0.1 eV, so beside a steep edge they take in its tail.", "The rest of the states lies in shells that aren't named, such as most elements' outer s, or in no orbital, as between the atoms. Most metals' empty p shells aren't projected on, so their neighbours' counts and shares take in part of that weight.", "The d shell of Y is wide enough to take in part of the neighbours' states, so its weight in the filled states and at the Fermi level can be too high.", "These states are calculated without spin–orbit coupling, which would split Sn 5p.", "The remaining notes are on the crystal's structure and ground state.", "r²SCAN puts grey tin, the reference for Sn, about 0.1 eV per atom too far below white tin, the metal (against the real difference in Mehl et al., arXiv:2010.07168). So a metal's formation energy can be about 0.1 eV too high for each Sn atom, as our fit to measured intermetallics also finds, with a wide scatter. That changes its energy above the hull only where elemental Sn is a competing phase."], "structure": {"cell": {"a": 4.399, "c": 9.773}, "sites": [["Y", "2a", 0, 0, 0], ["Ga", "2b", 0, 0, 0.5], ["Sn", "4d", 0, 0.5, 0.25]], "relaxed_in": "r²SCAN", "starting_structure": "a calculated one from the Alexandria database"}, "values": {"filled_shells": {"Y 4d": {"electrons_per_atom": 2.4, "centre_eV": -2.69, "lower_mark_eV": -7.3, "upper_mark_eV": -0.6}, "Ga 4s": {"electrons_per_atom": 1.4, "centre_eV": -5.77, "lower_mark_eV": -8.9, "upper_mark_eV": -1.8}, "Ga 4p": {"electrons_per_atom": 1.8, "centre_eV": -3.52, "lower_mark_eV": -8.7, "upper_mark_eV": -0.9}, "Sn 5s": {"electrons_per_atom": 1.4, "centre_eV": -7.45, "lower_mark_eV": -10.3, "upper_mark_eV": -2.9}, "Sn 5p": {"electrons_per_atom": 2.5, "centre_eV": -3.36, "lower_mark_eV": -8.0, "upper_mark_eV": -1.0}}, "states_at_the_fermi_level_per_eV_per_atom": 0.3, "mean_states_per_eV_per_atom_in_ranges_from_the_fermi_level": {"−1.5 to 0 eV": 0.38, "−0.3 to 0 eV": 0.3, "0 to 0.3 eV": 0.36, "0 to 1.5 eV": 0.56}, "shares_at_the_fermi_level_percent": {"Sn 5p": 33, "Y 4d": 30, "Ga 4p": 19, "Sn 5s": 12, "Ga 4s": 3, "the rest": 5}, "states_at_the_fermi_level_per_eV_per_atom_of_its_element": {"Y 4d": 0.36, "Ga 4s": 0.04, "Ga 4p": 0.22, "Sn 5s": 0.07, "Sn 5p": 0.2}}, "ground_state": {"method": "r²SCAN", "program": "our DFT code", "energy_above_hull_meV_per_atom": 81, "magnetic_order": "none"}, "notes_on_the_results": {"notes": ["Within 1.5 eV of the Fermi level the density of states, per eV and atom and averaged over about 0.1 eV, is highest (0.68) at +0.50 eV. Within 1.5 eV of the Fermi level it is lowest (0.27) at −0.40 eV."]}, "run_times": {"this_property": ["Our DFT code, r²SCAN single point with density of states (4 atoms, 9×9×9 k-mesh, 16×16×16 k-mesh for the density of states): 21 s on 4 vCPUs (AMD EPYC)."]}}